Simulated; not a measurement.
{"formula": "Cs3GaSn4", "space_group": "Pmmn", "property": "plasma frequency and Fermi velocity", "method": {"name": "r²SCAN", "program": "The DFT code and BoltzTraP2 26.3.1", "known_error": "In our tests on 28 metals, its plasma frequencies missed the measured ones by 13% in the median and were mostly too high, most of all in the magnets Fe and FeSn, at 1.7 and 2.6 times the measured."}, "notes": ["BoltzTraP2 interpolated the bands from 162 irreducible k-points. The sums over the Fermi surface are at 300 K, without spin–orbit coupling. The plasma frequency is Drude's, unscreened. All electrons are taken to have one mean free path λ, which isn't calculated. Correlations that make electrons heavier are left out."], "values": {"plasma_frequency_eV": 2.12, "rms_fermi_velocity_1e5_m_per_s": 4.32, "resistivity_times_mean_free_path_1e-16_ohm_m2": 51.2, "lowest_plasma_frequency_eV": 0.5, "highest_plasma_frequency_eV": 3.28, "resistivity_times_mean_free_path_along_best_axis_1e-16_ohm_m2": 20.8, "resistivity_times_mean_free_path_along_worst_axis_1e-16_ohm_m2": 586}, "structure": {"origin_choice": 2, "cell": {"a": 7.674, "b": 14.317, "c": 6.22}, "sites": [["Cs", "2a", 0.25, 0.25, 0.0595], ["Cs", "4e", 0.25, 0.015, 0.6632], ["Ga", "2b", 0.25, 0.75, 0.8259], ["Sn", "4e", 0.25, 0.6239, 0.1573], ["Sn", "4f", 0.5511, 0.25, 0.5511]], "relaxed_in": "r²SCAN", "starting_structure": "a calculated one from the Alexandria database"}, "ground_state": {"method": "r²SCAN", "program": "dft", "energy_above_hull_meV_per_atom": 30, "magnetic_order": "none"}, "notes_on_the_results": {"notes": ["The plasma frequency is 3.28 eV along c, 1.59 along a and 0.50 along b, with a root mean square of 2.12. On their own k-mesh, these sums have 0.39 states per eV and atom at the Fermi level.", "The resistivity times λ is 20.8 × 10⁻¹⁶ Ω m² along c, 112 along a and 586 along b, with a harmonic mean of 51.2."]}, "run_times": {"this_property": ["r²SCAN single point with band energies, 5 runs (16 atoms, 105 k-points): from 15 s (bands at 162 k-points) to 94 s (bands at 320 k-points) on 16 vCPUs, summing to 4.5 min.", "BoltzTraP2, band interpolation and Boltzmann transport, 3 runs (16 atoms, 5 bands): from 2 s (30 irreducible k-points) to 2 s (162 irreducible k-points) on 4 vCPUs (Intel Xeon), summing to 6 s.", "Together these used 72 vCPU-minutes."]}}